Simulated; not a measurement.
{"formula": "Mg5AuZn4", "space_group": "P4/mmm", "property": "Mössbauer parameters", "of": {"nucleus": "197Au"}, "method": {"name": "r²SCAN", "program": "dft", "known_error": "Those of linear gold(I) were 11 to 38% too small, and those of square-planar gold(III) up to 1.9 mm/s off, most of all where the measured one is near zero."}, "notes": ["Spin–orbit coupling is left out, which can move the gradients at and beside Au. In our tests it moved some heavy elements' by next to nothing, and Bi's in Bi₂Se₃ by over half.", "The line was fitted to shifts from −1.47 to +2.45 mm/s, so one outside that range may be further off."], "values": {"sites": {"Au": {"isomer_shift_mm_per_s": null, "quadrupole_splitting_mm_per_s": -0.28, "Vzz_1e21_V_per_m2": -2.68, "asymmetry": 0, "Vzz_axis": "along c"}}}, "structure": {"cell": {"a": 3.305, "c": 15.928}, "sites": [["Mg", "1a", 0, 0, 0], ["Mg", "2g", 0, 0, 0.2001], ["Mg", "2g", 0, 0, 0.4019], ["Au", "1d", 0.5, 0.5, 0.5], ["Zn", "2h", 0.5, 0.5, 0.0998], ["Zn", "2h", 0.5, 0.5, 0.3001]], "relaxed_in": "r²SCAN", "starting_structure": "a calculated one from the Alexandria database"}, "ground_state": {"method": "r²SCAN", "program": "dft", "energy_above_hull_meV_per_atom": 90, "magnetic_order": "none"}, "notes_on_the_results": {"notes": ["The parameters are for atoms at rest. Velocities are for the γ ray of 77.3 keV. The splitting has the sign of eQVzz, for the ground level's tabulated quadrupole moment Q of +547 mb (Stone, IAEA, INDC(NDS)-0833, 2021).", "At Au the isomer shift comes out as +4.54 mm/s.", "By Löwdin's projections in the DFT code, Au's d orbitals hold 9.83 electrons, and dxy + dx²−y² − (dxz + dyz)/2 − dz² is 0.00, with z along the axis of Vzz. These counts move charge from anions to cations, so they compare only between sites with like neighbours, and to about 0.03 electron. A positive imbalance makes Vzz more positive, but uneven p orbitals, which aren't counted, often outweigh it.", "The isomer shift is against a source in Pt, from the density at the nucleus by a straight line that is fitted to the measured shifts of 12 sites. It misses those by nearly a fifth of their range, so the shift isn't given as a value."]}, "run_times": {"this_property": ["r²SCAN single point with electric field gradients (10 atoms, 2,352 k-points): 63 s on 4 vCPUs (Intel Xeon).", "r²SCAN single point with electric field gradients on a coarser k-mesh as a check (10 atoms, 1,176 k-points): 56 s on 4 vCPUs (Intel Xeon).", "r²SCAN single point (10 atoms, 484 k-points): 23 s on 4 vCPUs (Intel Xeon).", "Together these used 9.5 vCPU-minutes."]}}